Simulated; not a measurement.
{"formula": "SrIn2Se4", "space_group": "Fddd", "property": "point defect", "of": {"defect": "Sr vacancy", "site": ["Sr", "8b", 0.125, 0.125, 0.625]}, "method": {"name": "HSE06 supercell at one k-point, with the atoms held where r²SCAN+rVV10 left them after a search in PBEsol, and corrected for its size", "program": "VASP 6.6.1, with our DFT code for the band gap and the permittivities, and pydefect 0.10.1 for the correction", "known_error": "This sort of defect wasn't checked systematically, but donors' levels deeper than 0.1 eV were 0.3 eV from measured ones on average, and anion vacancies' 0.5 eV; it binds localised holes less deeply than our study in r²SCAN, by up to 2 eV in the widest gaps."}, "notes": ["Charges from +2 to −2 were calculated, in a supercell of 56 atoms whose images lie 12.9 Å apart. There, at one mean-value k-point, away from Γ, VASP relaxed 27 defect structures with PBEsol, and then, with r²SCAN+rVV10, the best at each charge that the defect held. A relaxation stops, often at its first step in the second functional, once it is predicted to gain under 4 meV more in the first or 8 meV in the second, and that gain is counted. One that runs out of steps may have up to 50 meV left. The size correction (after Kumagai and Oba) uses a static permittivity of 8.7 to 11.7 by axis. Of three sites it is on the one that is lowest at a charge of −2, by 0.05 and 0.13 eV in PBEsol. Its other charges were started only there, and on another site its levels may differ.", "VASP then ran HSE06 on six of the defect's structures and on the perfect cell, with the atoms held. Those are the states that were stable in r²SCAN or might become so, and the hybrid hasn't tested any other charge. The valence-band top is the perfect cell's highest level, moved by r²SCAN's step from its k-point to the true top, and the gap of 2.6 eV is HSE06's by our DFT code.", "The remaining notes are on the crystal's structure and ground state.", "The gap in r²SCAN+rVV10 is typically 20 to 30% too narrow, by our tests."], "caution": "Some of these results are doubtful; see the notes after them.", "values": {"host_band_gap_eV": 2.55, "stable_charges": [2, 0, -2], "transition_levels": [{"charges": "+2/0", "above_valence_band_eV": 0.67, "below_conduction_band_eV": 1.88}, {"charges": "0/-2", "above_valence_band_eV": 0.95, "below_conduction_band_eV": 1.6}]}, "structure": {"origin_choice": 2, "cell": {"a": 13.551, "b": 21.907, "c": 21.977}, "sites": [["Sr", "8a", 0.125, 0.125, 0.125], ["Sr", "8b", 0.125, 0.125, 0.625], ["Sr", "16f", 0.125, 0.3722, 0.125], ["In", "32h", 0.0883, 0.0001, 0.9458], ["In", "32h", 0.1248, 0.2506, 0.4888], ["Se", "32h", 0.0014, 0.0901, 0.4999], ["Se", "32h", 0.0012, 0.3409, 0.2498], ["Se", "32h", 0.0094, 0.0014, 0.1577], ["Se", "32h", 0.0178, 0.2514, 0.5889]], "relaxed_in": "r²SCAN+rVV10", "starting_structure": "a calculated one from the Materials Project"}, "ground_state": {"method": "r²SCAN+rVV10", "program": "our DFT code", "energy_above_hull_meV_per_atom": 0, "magnetic_order": "none"}, "notes_on_the_results": {"notes": ["As the Fermi level rises through the gap, the defect's charge goes from +2 to 0, then −2. (+2/0) lies 0.67 eV above the valence-band top and 1.88 eV below the conduction-band bottom. It takes more than one electron at once (negative U), and there the charge +1 lies 0.82 eV higher. (0/−2) lies 0.95 eV above the valence-band top and 1.60 eV below the conduction-band bottom. It takes more than one electron at once (negative U), and there the charge −1 lies 0.40 eV higher.", "Counting from the valence-band top, the study from r²SCAN+rVV10's energies, in the same gap, has (+2/0) at 0.60 eV; (0/−1) at 0.86 eV; (−1/−2) at 0.87 eV. That study's energy at a charge of −1 isn't plain r²SCAN's, whose self-interaction tends to spread a carrier. The trapped hole's energy is taken from its orbital, as calculated in the same structure without that carrier.", "At a charge of −2, its 8 nearest Se (at first 3.23 to 3.31 Å away) move about 0.05 Å outwards. At a charge of 0, one Se atom nearby moves 1.8 Å, and then has 1 Se at 2.42 Å and 2 In at 2.71 to 2.87 Å. At a charge of +2, one Se atom nearby moves 4.4 Å, into the empty site, and then has 4 Se at 2.51 to 2.92 Å.", "With self-interaction taken out, the study in r²SCAN traps a hole 0.87 eV from the valence-band top, at a charge of −1. Methods can differ by half an eV or more on such a carrier, even on one structure.", "At a charge of +2 and 0 at least one starting structure didn't settle, or rearranged the whole cell, and is left out. At a charge of 0 or above, the vacancy's holes can bond the anions around it in many ways. So further starting structures brought those anions together, or moved one towards the empty site. The most promising new structures, if any, were also relaxed in r²SCAN+rVV10, and count where it finds them clearly lower. A still lower one isn't ruled out.", "At a charge of +2 it has in effect become Se on Sr's site beside a vacancy of Se. No barrier to that change was calculated, so a plain vacancy may persist, with other levels. Only the nearest neighbours are listed, so longer bonds may be left out.", "HSE06 often makes so wide a gap too narrow, by a few tenths of an eV or, in the widest, by over 2 eV, so levels may lie further from one edge or both than is given, and one just inside the true gap may be missed."]}, "run_times": {"this_property": ["Our DFT code, r²SCAN single point, 2 runs (56 atoms): 53 s (2×2×2 k-mesh) and 74 s (3×3×3 k-mesh) on 4 vCPUs (Intel Xeon 6975P-C).", "Our DFT code, r²SCAN single point with band energies, 3 runs (56 atoms): from 82 s (3×3×3 k-mesh, bands at 4 k-points) to 6.0 min (2×2×2 k-mesh, bands at 12 k-points) on 4 vCPUs, summing to 11 min.", "Our DFT code, HSE06 single point with band energies (56 atoms, 4 k-points, bands at 2 k-points): 10 min on 32 vCPUs (AMD EPYC).", "Our DFT code, r²SCAN DFPT Γ-point phonons, permittivity and Born charges with their ground state (56 atoms, 16 k-points, further k-points of its own for the field's response): 14 min on 16 vCPUs (AMD EPYC).", "pydefect, finite-size charge corrections, 32 runs: 2 to 4 s each on 4 vCPUs, summing to 71 s.", "Its runs, timed or not, include those on the perfect crystal, and the semilocal search for the defect's structures."]}}